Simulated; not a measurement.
{"formula": "ZnF2", "space_group": "P4_2/mnm", "property": "point defect", "of": {"defect": "Zn vacancy"}, "method": {"name": "r²SCAN supercell at one k-point, searched from several starting structures in PBEsol, corrected for its size, and set against HSE06's band edges", "program": "VASP 6.6.1, with our DFT code for the band edges and the permittivity, and pydefect 0.10.1 for the correction", "known_error": "This sort of defect wasn't checked systematically, but donors' levels deeper than 0.1 eV were 0.4 eV from measured ones on average, and anion vacancies' 0.6 eV; formation energies were 0.5 eV off for Schottky and Frenkel pairs, nearly all in halides, and a like calculation of neutral oxygen vacancies was 0.8 eV off."}, "notes": ["Charges from +2 to −2 were calculated, in a supercell of 78 atoms whose images lie 9.9 Å apart. There, at one mean-value k-point, away from Γ, VASP relaxed 32 defect structures with PBEsol, and then, with r²SCAN, the best at each charge that the defect held. A relaxation stops, often at its first step in the second functional, once it is predicted to gain under 4 meV more in the first or 8 meV in the second, and that gain is counted. One that runs out of steps may have up to 50 meV left. The size correction (after Kumagai and Oba) uses a static permittivity of 6.4 to 8.1 by axis.", "The remaining notes are on the crystal's structure and ground state.", "The gap of a halide in r²SCAN is typically 25 to 35% too narrow, by our tests."], "caution": "Some of these results are doubtful; see the notes after them.", "values": {"stable_charges": null, "transition_levels": null, "formation_energy_with_fermi_level_at_valence_band_top_eV": null, "formation_energy_with_fermi_level_in_mid_gap_eV": null}, "structure": {"cell": {"a": 4.703, "c": 3.127}, "sites": [["Zn", "2a", 0, 0, 0], ["F", "4f", 0.3032, 0.3032, 0]], "relaxed_in": "r²SCAN", "starting_structure": "a measured one from the Crystallography Open Database"}, "ground_state": {"method": "r²SCAN", "program": "our DFT code", "energy_above_hull_meV_per_atom": 0, "magnetic_order": "none"}, "notes_on_the_results": {"notes": ["The band edges are HSE06's, by our DFT code, 6.2 eV apart. Aligned by the mean electrostatic potential, HSE06's valence-band top lies 1.40 eV below r²SCAN's, and its conduction-band bottom 0.54 eV above r²SCAN's, whose gap is 4.22 eV with the supercell's settings. Unless it is said below, a deep level stays put while those edges move, so its depth changes by that edge's shift.", "The defect's levels aren't settled, since at a charge of +1 a run didn't finish or didn't settle.", "The study goes on without counting those runs of the defect, so none of the numbers below is settled. As the Fermi level rises through the gap, the defect's charge goes from 0 to −1, then −2. (0/−1) isn't settled: at a charge of 0, a further hole may well be held like the one before it, but this method can't show by how much. (−1/−2) lies 2.38 eV above the valence-band top and 3.77 eV below the conduction-band bottom: its hole traps itself on a single Zn (one with 6 F neighbours). That comes from the closed shell's own orbital, counted from the band edge, which avoids the self-interaction that spreads such a carrier. This level moves with that edge, so HSE06's shift is no part of its depth. It isn't known whether the defect can turn positive.", "At a charge of −2, its 6 nearest F (at first 2.03 Å away) move about 0.15 Å outwards. At a charge of −1 the defect has the trapped hole. 55% of its orbital is on one Zn, with 37% in all on four F nearby. The Zn's 6 bonds to F, of 1.92 to 2.13 Å, shorten by between 0.02 and 0.22 Å.", "Formation energy, not settled: 0.79 eV with the Fermi level in mid-gap (4.31 eV or less at the valence-band top and −5.37 eV at the conduction-band bottom), under the conditions of growth that favour the defect most, with a chemical potential, counted from the element at 0 K, of −5.59 eV for Zn, in equilibrium with F₂ gas at 1000 K and 1 bar. Under the conditions that favour it least, it costs 5.59 eV more. Where the energy is below zero, the defect would form until it had moved the Fermi level.", "At a charge of −1 the defect can capture an electron from the conduction-band bottom, which frees 3.77 eV. Its luminescence isn't settled, since its levels aren't, so these numbers are only for information. The atoms then move, by 2.3 amu^½ Å in mass-weighted distance, and give 1.43 eV to phonons, so the emission peaks at 2.34 eV. Of that relaxation, 0.52 eV is the correction for the cell's size, mostly for the ions' polarisation beyond it. The motion and its forces are only those within the cell. By the forces that set off that motion, the phonons' mean energy is 64 meV, and so the Huang–Rhys factor is 22. That makes the band 0.71 eV wide at half its height in the cold, and 0.78 eV at 300 K. The two states' parabolas cross 0.95 eV up, which is the classical barrier to capture without light. Any error in HSE06's gap passes into these energies.", "At a charge of +2 and +1 at least one starting structure didn't settle, or rearranged the whole cell, and is left out. At a charge of 0 or above, the vacancy's holes can bond the anions around it in many ways. So further starting structures brought those anions together, or moved one towards the empty site. The most promising new structures, if any, were also relaxed in r²SCAN, and count where it finds them clearly lower. A still lower one isn't ruled out.", "These further numbers aren't settled. By r²SCAN's own states, at +2, +1, 0, −1 and −2, without the trapped one, (0/−1) lies 0.13 eV inside the valence band."]}, "run_times": {"this_property": ["Our DFT code, r²SCAN single point (6 atoms, 128 k-points): 5 s on 4 vCPUs (AMD EPYC).", "Our DFT code, HSE06 single point with band energies (6 atoms, 64 k-points, bands at 2 k-points): 11 s on 16 vCPUs (AMD EPYC).", "Our DFT code, r²SCAN single point with band energies (6 atoms, 250 k-points, bands at 4 k-points): 6 s on 4 vCPUs (AMD EPYC).", "Our DFT code, r²SCAN DFPT Γ-point phonons, permittivity and Born charges with their ground state (6 atoms, 128 k-points, further k-points of its own for the field's response): 23 s on 4 vCPUs (AMD EPYC).", "pydefect, finite-size charge corrections, 32 runs: 2 to 4 s each on 4 vCPUs, summing to 82 s.", "Its runs, timed or not, include those on the perfect crystal, and any on an element, but not those behind its hull of competing phases."]}}